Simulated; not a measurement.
{"formula": "Pd(BF4)F", "space_group": "C2/c", "property": "Bader charges", "method": {"name": "r²SCAN+rVV10, with Bader's analysis of the density", "program": "our DFT code", "known_error": "In our tests on over 100 crystals, our DFT code's and VASP's mean charges of an element differed by 0.01 e in the median, and by about 0.3 e at most, in perchlorates, where our DFT code's match a calculation with all the electrons."}, "notes": ["Sites are numbered by element in the order of the structure's list, and are given only where an element's atoms differ by 0.05 e or more.", "A Bader charge is not an oxidation state: in a salt it's usually smaller, and in an alloy it also counts how the atoms share the space.", "Our own script averages the atoms' charges, and gives any maximum of the density on a bond between two like atoms of a non-metal or metalloid to those atoms.", "The remaining notes are on the crystal's structure and ground state.", "In our tests on compounds of Rh, Ir, Pd, Pt or Au with oxygen or a halogen, the gap in r²SCAN+rVV10 was typically 30 to 50% narrower than HSE06's, which may itself be too wide."], "caution": "The crystal's structure or ground state is in some doubt; see the notes after the results.", "structure": {"cell": {"a": 8.141, "b": 7.11, "c": 6.894, "beta": 119.63}, "sites": [["Pd", "4a", 0, 0, 0], ["B", "4e", 0, 0.3647, 0.25], ["F", "4e", 0, 0.8687, 0.25], ["F", "8f", 0.1051, 0.239, 0.1826], ["F", "8f", 0.1294, 0.4649, 0.4264]], "relaxed_in": "r²SCAN+rVV10", "starting_structure": "a calculated one from the Alexandria database"}, "values": {"mean_charges_e": {"Pd": 1.23, "B": 2.52, "F": -0.75}, "charges_of_unlike_sites_e": {"F1": -0.54, "F2": -0.75, "F3": -0.85}, "mean_basin_volumes_Å3": {"Pd": 16.5, "B": 1.0, "F": 13.8}}, "ground_state": {"method": "r²SCAN+rVV10", "program": "our DFT code", "energy_above_hull_meV_per_atom": 38, "magnetic_order": "none"}, "notes_on_the_results": {"notes": ["The remaining notes are on the crystal's structure and ground state.", "The crystal lies 38 meV per atom above another structure of this formula, one from our own calculations in space group P4/n."]}, "run_times": {"this_property": ["Our DFT code, r²SCAN+rVV10 single point with Bader charges (14 atoms, 243 k-points): 9 s on 16 vCPUs (AMD EPYC)."]}}